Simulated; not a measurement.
{"property": "XPS core-level shifts at a defect", "host": "silicon", "formula": "Si", "space_group": "Fd-3m", "defect": "Ge on a site of Si next to an interstitial N", "symbol": "Ge_Si–N_i(-1)", "charge": -1, "series": ["Core-level shifts of N in silicon", "Core-level shifts of Ge in silicon", "Core-level shifts of the host's atoms around a guest on a site of Si next to an interstitial N in silicon"], "method": "Every value is calculated by DFT, and not measured, in the plane-wave PAW program VASP 6.6.1. The cell has 216 sites, on a lattice from r²SCAN in our DFT code, with one mean-value k-point, a cutoff of 410 eV, a finer grid for the density than usual and the PAW files Ge_d_GW, N and Si_GW. The start is the lowest state of this charge in an earlier search of many sites, shapes and spins, in r²SCAN and HSE06. Its relaxation is in the meta-GGA r²SCAN, as a closed shell. That state's bonds, charges and core levels are used to choose at most three atoms, within 5.5 Å of the defect. On that structure, r²SCAN, the screened hybrid HSE06 and the GGA PBEsol give each one's binding energy as the difference of two total energies (ΔSCF), without and with a whole core hole. Its electron leaves the cell, the valence electrons relax, and the atoms and the other core electrons are held. The hole has no spin, and there is no spin–orbit coupling. Such an energy holds a constant of the PAW file, so only its shift is given, from a reference in the same supercell. Our own code aligns each cell with the perfect one by its far atoms' core levels, and takes out the potential of a charged defect's images, as Kumagai and Oba's point charges (Phys. Rev. B 89, 195205) in the crystal's calculated static permittivity. The warm-ups start from neutral atoms' density, which in a charged cell draws a harmless warning from VASP's mixer (BRMIX).", "definitions": "A positive shift is to a higher binding energy. It's that between two peaks of one sample, with one Fermi level, in the limit of few defects. A defect that moves the Fermi level also moves all the peaks together, which isn't counted. A charged defect's own potential is counted, with no screening by free carriers or by a nearby defect of the other sign. The initial-state part is from the Kohn–Sham core level in the ground state, and the screening part is the rest, which is negative where the electrons screen the hole better than at the reference. The final state is the one that an SCF with a closed shell reached, and there are no satellites, widths or intensities. Few atoms lie beside a dilute defect, so a shift doesn't show that its peak could be seen. A small v is a vacancy.", "lab_check": "This method missed its lab check, whose mark was a mean miss of 25%. On 36 shifts of a host's atom with one or two known bonds changed, r²SCAN's mean miss was 0.63 eV, or 56% of the measured shifts' mean size (59% in HSE06 and 52% in PBEsol). Of the 34 that were measured at 0.3 eV or more, it gave 33 the right sign and 1 almost no shift, but it gave the smaller shift of Si–H in silicon the wrong sign. All are lines of O, C, Si, Ge or As, so no metal's line was checked, and none was measured at a lone defect in a bulk crystal. They are of the same bond at a surface, at an interface or in a film, where its strain, screening and charge differ. Our shift was too large in 13 of the 14 where our defect was charged (mostly O–H), and too small in 15 of the 22 where it was neutral. On 6 shifts between two forms of a guest, mostly in heavily doped or implanted samples, r²SCAN's mean miss was 2.55 eV (89%), with every sign right. Most of that miss is from two shifts in SiO₂ between forms of opposite charge, which it made about 2.5 times too large.", "known_error": "In our tests in r²SCAN, a cell about twice as large moved 35 shifts at 16 charged defects by a mean 0.02 eV (1.5% of their mean size) and at most 0.08, and 12 shifts at 6 neutral ones by a mean 0.04 eV (6%) and at most 0.15, at a deep defect in silicon. A cutoff of 600 eV with harder PAW files for the light elements moved 20 shifts by a mean 0.01 eV (0.7%). Like atoms' core levels in the perfect cells differ by up to 0.04 eV, and mostly by under 0.01, so a shift of under 0.1 eV means little. Searching 61 defects again, with three times the random moves, found a lower state at 7 of their 183 stable charges (4%).", "notes": ["With one k-point, atoms that should be alike beside a deep defect in silicon can differ in their places and shifts, and the most shifted of them is the one given. ", "In our tests on a few gas molecules, the frozen core of this PAW file for Si made Si 2p shifts about 10% larger than all-electron ΔSCF's in PySCF with bonds to F or Cl, and about 20% with bonds to O."], "lines": [{"line": "N 1s", "atom": "N1", "which": "the defect's own N", "neighbours_in_r²SCAN": "2 Si at 1.64 Å", "against": "the line of N_Si(-1) in the same crystal", "shift_eV": {"r²SCAN": -2.41, "HSE06": -2.52, "PBEsol": -2.2}, "agreement_between_methods": "The three methods agree on the sign. They span 0.32 eV, or 13% of their mean size.", "parts_in_r²SCAN_eV": {"initial_state": -2.38, "screening": -0.03}, "alignment_and_images_included_in_r²SCAN_eV": 0.03, "reference_sites_in_r²SCAN": [{"neighbours": "3 Si at 1.83 Å"}]}, {"line": "Ge 2p", "atom": "Ge2", "which": "the defect's own Ge", "neighbours_in_r²SCAN": "4 Si at 2.38 to 2.40 Å", "against": "the line of Ge_Si(0) in the same crystal", "shift_eV": {"r²SCAN": -0.46, "HSE06": -0.47, "PBEsol": -0.42}, "agreement_between_methods": "The three methods agree on the sign. They span 0.05 eV, or 11% of their mean size.", "parts_in_r²SCAN_eV": {"initial_state": -0.43, "screening": -0.03}, "alignment_and_images_included_in_r²SCAN_eV": -0.19, "reference_sites_in_r²SCAN": [{"neighbours": "4 Si at 2.39 to 2.40 Å"}]}, {"line": "Si 2p", "atom": "Si3", "which": "the Si whose bonds the defect changes most, or one of several such, which is on or near a site of its own, 1.6 Å from the nearest part of the defect", "neighbours_in_r²SCAN": "1 N at 1.64 Å, 2 Si at 2.31 to 2.32 Å and 1 Ge at 2.38 Å", "against": "the line of Si in the perfect crystal", "shift_eV": {"r²SCAN": -0.62, "HSE06": -0.67, "PBEsol": -0.59}, "agreement_between_methods": "The three methods agree on the sign. They span 0.08 eV, or 13% of their mean size.", "parts_in_r²SCAN_eV": {"initial_state": -0.82, "screening": 0.2}, "alignment_and_images_included_in_r²SCAN_eV": -0.21, "reference_sites_in_r²SCAN": [{"neighbours": "4 Si at 2.36 Å"}]}], "structure_in_r²SCAN": {"shape": "One N lies between the sites, with 2 Si at 1.64 Å. One Ge lies on a 4-fold site of Si, with 4 Si at 2.38 to 2.40 Å. Those two atoms are 3.47 Å apart. Of the host's other atoms, these have drawn apart: Si–Si from 2.36 to 3.09 Å.", "largest_force_eV_per_Å": 0.02, "triplet_above_the_closed_shell_at_this_structure_and_k_point_eV": 1.02, "nearest_and_most_shifted_atoms": {"columns": "atom, x, y and z (Å from the defect's middle), and initial-state shift (eV; Ge 2p, N 1s and Si 2p) from its own site in the perfect crystal, or for one of the defect's own atoms from its reference", "rows": ["N1 -0.560 -1.055 -1.261 -2.38", "Ge2 0.560 1.056 1.262 -0.43", "Si3 -1.069 -0.152 0.011 -0.82", "Si4 0.764 -1.898 -1.755 -0.86", "Si5 -0.805 2.442 2.635 -0.21", "Si6 1.964 -0.345 2.601 -0.17", "Si7 1.962 2.392 -0.154 -0.17", "Si8 -0.686 -3.202 -2.995 -0.59", "Si9 -2.278 1.189 -1.426 -0.61", "Si10 -2.225 -1.649 1.354 -0.58", "Si11 2.071 -0.371 -2.933 -0.56", "Si12 -2.079 -1.701 -4.170 -0.25", "Si13 -3.450 -0.315 -2.813 -0.26", "Si14 2.005 -3.083 -0.158 -0.49", "Si15 -2.082 -4.386 -1.504 -0.23", "Si16 -3.452 -3.018 -0.127 -0.22", "Si17 0.624 -4.538 -4.340 -0.44"]}, "references": {"Ge_Si(0)": "One Ge lies on a 4-fold site of Si, with 4 Si at 2.39 to 2.40 Å.", "N_Si(-1)": "One N lies 0.76 Å from a 4-fold site of Si, with 3 Si at 1.83 Å."}, "primitive_cell_Å": ["0.0000 2.7221 -2.7221", "-2.7221 -2.7221 0.0000", "0.0000 2.7221 2.7221"], "supercell_matrix": [[-3, -6, -3], [-3, 0, 3], [-3, 0, -3]], "nearest_image_Å": 16.3}, "run_times": ["r²SCAN relaxation in VASP, with core levels and a triplet's single point, 3 runs (216 to 217 atoms): 1,030 to 2,749 s each on 16 vCPUs (AMD EPYC).", "r²SCAN relaxation of the perfect cell in VASP, with core levels (216 atoms): 643 s on 16 vCPUs (AMD EPYC).", "r²SCAN single point in VASP, and its Bader charges in critic2 (216 atoms): 1,472 s on 16 vCPUs (AMD EPYC).", "r²SCAN single points without a core hole and with each, in VASP, from a semilocal warm-up, 4 runs (216 to 217 atoms): 648 to 5,544 s each on 16 vCPUs (AMD EPYC, Intel Xeon).", "HSE06 single point without a core hole, in VASP, from a semilocal warm-up, 4 runs (216 to 217 atoms): 1,165 to 2,741 s each on 16 vCPUs (AMD EPYC, Intel Xeon).", "HSE06 single point with a core hole, in VASP, from a semilocal warm-up, 6 runs (216 to 217 atoms): 1,073 to 2,413 s each on 16 vCPUs (AMD EPYC, Intel Xeon).", "PBEsol single points without a core hole and with each, in VASP, from a semilocal warm-up, 4 runs (216 to 217 atoms): 422 to 2,277 s each on 16 vCPUs (AMD EPYC).", "PBEsol single point without a core hole, in VASP, from a semilocal warm-up (216 atoms): 143 s on 16 vCPUs (Intel Xeon)."]}